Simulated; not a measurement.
{"formula": "C4H6ClCuN10", "space_group": "P2/c", "property": "relaxed structure and formation energy", "method": {"name": "r²SCAN+rVV10", "program": "dft", "known_error": "On molecular and organic crystals with hydrogen in our tests, none with a Hubbard U, it put 14 formation energies 0.1 eV per atom below their measured enthalpies, and made volumes 5% too small, on average. Its competing phases and elements may have used one too. Put on one zero, their energies agreed within 0.13 meV per atom in nine of ten, but about one magnetic run in fifty ended in another state."}, "notes": ["The hull is built from a list of measured and predicted phases of these elements, in the same method. Most of those were relaxed by a learned potential and then loosely by DFT, which in a few left the potential's cell as it was.", "In our tests the cohesive energies of 22 transition metals missed by 0.4 eV per atom on average, and a compound carries its elements' errors in proportion.", "The formation energy leaves out zero-point energy, which matters with so much hydrogen.", "An organic compound can lie far above the hull and still keep, since its bonds change only over high barriers.", "The groups are judged by their atoms' distances, and leave out bonds to metals.", "A label such as C1 counts that element's sites, in the structure's order.", "The formation energy is relative to fcc Cu, graphite, N₂ molecules, H₂ molecules and Cl₂ molecules.", "Our list of phases has no other structure of this formula, so none was compared.", "r²SCAN binds monovalent Cu in halides too weakly against divalent Cu and the metal, by 0.3 to 0.5 eV for each Cu atom in our tests against measurement. So it makes the real CuCl, CuBr and CuI unstable, and halides with less Cu too stable.", "r²SCAN+rVV10 puts Cu's and Ag's filled d levels too high, so such a compound's gap is typically 0.6 to 1.1 eV too narrow, and can close."], "caution": "Some of these results are doubtful; see the notes after them.", "values": {"formation_energy_eV_per_atom": 0.126, "energy_above_hull_meV_per_atom": 385, "cohesive_energy_eV_per_atom": 4.34, "band_gap_eV": 0.45, "gap_is_direct": true, "least_direct_gap_eV": 0.45, "density_g_per_cm3": 1.98, "volume_Å3_per_atom": 11.2, "magnetic_order": "none", "covalent_groups_of_non_metals_per_formula_unit": {"C4H6N10": 1}, "dimensions_of_bonding": 1, "is_polar": false, "nearest_neighbours_Å": {"C–H": 1.09, "N–N": 1.29, "C–N": 1.34, "Cu–N": 1.94, "Cu–Cl": 2.19}, "neighbours": {"Cu": "4 N (2 at 1.94 and 2 at 2.51 Å, the nearest two 116° apart) and 1 Cl at 2.19 Å", "C1": "3 N (2 at 1.34 and 1 at 1.35 Å)", "C2": "3 H at 1.09 Å and 1 N at 1.45 Å", "N1": "1 N at 1.29 Å, 1 C at 1.35 Å (N–N–C 111°) and 1 Cu at 2.51 Å", "N2": "1 C at 1.34 Å, 1 N at 1.35 Å (C–N–N 106°) and 1 Cu at 1.94 Å", "N3": "1 N at 1.33 Å and 2 C at 1.34 and 1.45 Å", "N4 and N5": "2 N at 1.30 to 1.35 Å (108 to 110° apart)", "H1, H2 and H3": "1 C at 1.09 Å", "Cl": "1 Cu at 2.19 Å"}, "lowest_mixture_of_other_formulas": [{"formula": "N2", "space_group": "P4_2/mnm", "share_of_atoms": 0.318, "formation_energy_eV_per_atom": -0.047, "structure_is_from": "the Materials Project"}, {"formula": "NH4Cl", "space_group": "P-43m", "share_of_atoms": 0.273, "formation_energy_eV_per_atom": -0.706, "structure_is_from": "the Materials Project"}, {"formula": "C3H6N6", "space_group": "P2_1/c", "share_of_atoms": 0.227, "formation_energy_eV_per_atom": -0.23}, {"formula": "C", "share_of_atoms": 0.136}, {"formula": "Cu", "share_of_atoms": 0.045}], "energy_above_that_mixture_meV_per_atom": 385}, "measured": ["Measured at 292 K: a = 8.528 Å, b = 6.246 Å, c = 10.059 Å and β = 105.46° (Lyakhov et al., Acta Crystallographica C, 2006; COD 2015361). The relaxed volume is 4.6% smaller. In the measured cell, the relaxed fractional coordinates put every atom but H within 0.16 Å of its measured place, and every H within 0.51 Å. A measured place of H is often rough, above all where it was found with X-rays, which hardly see H and put it too near the atom that it is bonded to.", "Measured: volume 11.74 Å³/atom (292 K, diffraction)."], "structure": {"cell": {"a": 8.542, "b": 6.125, "c": 9.855, "beta": 107.14}, "sites": [["Cu", "2e", 0, 0.2097, 0.25], ["C", "4g", 0.1748, 0.0786, 0.9652], ["C", "4g", 0.3228, 0.4006, 0.0996], ["N", "4g", 0.0538, 0.0735, 0.0281], ["N", "4g", 0.189, 0.0409, 0.3561], ["N", "4g", 0.2987, 0.2221, 0.9991], ["N", "4g", 0.3225, 0.0341, 0.825], ["N", "4g", 0.3883, 0.1927, 0.9106], ["H", "4g", 0.2132, 0.4974, 0.5712], ["H", "4g", 0.3411, 0.3338, 0.2055], ["H", "4g", 0.4288, 0.494, 0.094], ["Cl", "2e", 0, 0.5667, 0.25]], "relaxed_in": "r²SCAN+rVV10", "before_relaxation": {"source": "a measured one from the Crystallography Open Database", "space_group": "P2/c", "cell": {"a": 8.528, "b": 6.246, "c": 10.059, "beta": 105.46}, "sites": [["Cu", "2e", 0, 0.2222, 0.25], ["C", "4g", 0.1739, 0.0766, 0.957], ["C", "4g", 0.3235, 0.396, 0.0845], ["N", "4g", 0.0532, 0.0702, 0.0259], ["N", "4g", 0.1884, 0.0435, 0.3532], ["N", "4g", 0.2954, 0.2175, 0.9878], ["N", "4g", 0.3228, 0.0283, 0.8193], ["N", "4g", 0.3871, 0.1853, 0.9004], ["H", "4g", 0.2545, 0.4863, 0.5445], ["H", "4g", 0.2992, 0.3524, 0.1683], ["H", "4g", 0.4353, 0.4397, 0.1042], ["Cl", "2e", 0, 0.5672, 0.25]]}}, "notes_on_the_results": {"notes": ["DFT reaches this structure both by itself and after a learned potential has taken the relaxation's first steps. No distortion of lower symmetry was looked for, except any that an order of spins or orbitals brings, so the crystal may be unstable against one.", "With a gap as narrow as this crystal's, r²SCAN+rVV10 can put the wrong valley lowest, as it does in Ge.", "The strongest bonds, judged by their lengths, form chains, and the shortest contact between those is N–H at 2.48 Å. Between atoms other than H it is C–Cl at 3.10 Å.", "The relaxed crystal is itself among the listed phases, and the Materials Project or the COD lists a sample in its space group.", "No moments survive from a start with parallel spins.", "The band gap is direct, at the zone-boundary point k = (0.5, 0, 0). Here k is in the reciprocal axes of the conventional cell."]}, "run_times": {"relaxation_and_ground_state": ["The learned potential PET-MAD, first guess at the structure, which DFT may not use (44 atoms): 33 s on 4 vCPUs (AMD EPYC).", "r²SCAN+rVV10 single point, 4 runs (44 atoms): from 12 s (18 k-points, spin-polarised) to 24 s (96 k-points) on 16 vCPUs (AMD EPYC), summing to 74 s.", "r²SCAN+rVV10 relaxation, 4 runs (44 atoms): from 18 s (24 k-points, 7 steps) to 37 s (36 k-points, 15 steps) on 16 vCPUs (AMD EPYC), summing to 1.8 min.", "r²SCAN+rVV10 single point with band energies, 2 runs (44 atoms, 48 k-points): 14 s (bands at 17 k-points) and 26 s (bands at 99 k-points) on 16 vCPUs (AMD EPYC).", "Together these used 62 vCPU-minutes."]}}